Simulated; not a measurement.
{"formula": "Sc5ZrIn4", "space_group": "P4/mmm", "property": "magnetic moments under pressure", "method": {"name": "r²SCAN, from cells of slightly less and more volume with the shape and atoms relaxed, at 0 K", "program": "dft", "known_error": "In our tests of r²SCAN on three strongly magnetic metals, the net moment's fall with pressure was within 12% of the measured one in two of them, but three times too small in YFe₂, and in 29 crystals whose d ln m/d ln V was 1 or more, another meta-GGA found no magnetic order in half, and typically differed by a factor of two in the rest."}, "notes": ["The remaining notes are on the crystal's structure and ground state.", "r²SCAN can give a metal moments that are too large, or that the real one lacks, and can choose the wrong order."], "caution": "The crystal's structure or ground state is in some doubt; see the notes after the results.", "values": {"log_moment_slope_with_log_volume": 0.56, "hydrostatic_bulk_modulus_GPa": 72.8}, "structure": {"cell": {"a": 3.195, "c": 22.164}, "sites": [["Sc", "1a", 0, 0, 0], ["Sc", "2g", 0, 0, 0.1986], ["Sc", "2g", 0, 0, 0.3965], ["Zr", "1d", 0.5, 0.5, 0.5], ["In", "2h", 0.5, 0.5, 0.0988], ["In", "2h", 0.5, 0.5, 0.2955]], "relaxed_in": "r²SCAN", "starting_structure": "a calculated one from the Alexandria database"}, "ground_state": {"method": "r²SCAN", "program": "dft", "energy_above_hull_meV_per_atom": 49, "magnetic_order": "ferrimagnetic", "kind_of_order_is_decided_in_this_method": false}, "notes_on_the_results": {"notes": ["With 2% less and more volume (steps of 0.02 in ln V), and the shape and atoms relaxed, in the same magnetic order, the pressure changes by +1.52 and −1.40 GPa, which is a bulk modulus of 72.8 GPa. Each 1% of volume changes a by 0.34% and c by 0.33%.", "The integral of the spin density's size, which is 0.18 μB per atom, changes by −1.08% when squeezed and by +1.14% when stretched, so d ln m/d ln V is 0.56. The net moment changes by −0.008 and +0.008 μB per formula unit.", "The remaining notes are on the crystal's structure and ground state.", "The magnetic order is undecided, since the lowest states are too close to rank with confidence."]}, "run_times": {"this_property": ["r²SCAN relaxation in a fixed cell, 7 runs (10 atoms, 484 k-points, spin-polarised): from 15 s (2 steps) to 37 s (4 steps) on 16 vCPUs (AMD EPYC), summing to 3.2 min."]}}